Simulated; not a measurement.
{"conductor": "Ir (fcc)", "boundary": "Σ5 (001) twist boundary", "disorientation_deg": 36.9, "guest": "O", "series": ["The resistance that guests add to the Σ5 (001) twist boundary of Ir (fcc)", "The resistance that O adds to conductors' grain boundaries"], "method": "Landauer transmission at zero bias between two semi-infinite perfect crystals, from plane-wave PAW DFT in our DFT code, in r²SCAN, PBEsol, LAK (the meta-GGA of Lebeda, Aschebrock and Kümmel) and PBEsol+SOC (with spin–orbit coupling), all on one structure. The junction's potential comes from a slab of 140 atoms, with about 15 Å or more of each crystal, k-points that span 38 Å or more, a Gaussian smearing of 0.1 eV and no search for lower electronic states. Each crystal's potential comes from a bulk run of its own. The plane waves fade out smoothly around 570 eV in r²SCAN, 510 eV in PBEsol, 570 eV in LAK and 510 eV in PBEsol+SOC. The conductance per area, G, is averaged over the electrons' energies at 300 K, with the atoms at rest, and is summed over 712 inequivalent k-points in r²SCAN, which the program refined. With G₁ and G₂ the perfect crystals' ballistic conductances, the specific resistance is 1/G − (1/G₁ + 1/G₂)/2, a formula that takes the arriving electrons' directions to be randomised. 1 fΩ m² is 10⁻¹⁵ Ω m². Those sizes and methods are of the cell with 2.71 guests per nm². The clean boundary has the same cutoffs, in its own repeat.", "structure_found_by": "The clean boundary is flat, ordered and at 0 K. 1,067 trials on interatomic potentials, ranked by the learned potential PET-MAD, proposed its forms. r²SCAN relaxed the best in a periodic bicrystal, whose boundaries are about 14 Å apart, and this is the lowest that ended soundly, or the simplest that ties with it. It was then set between two perfect crystals at r²SCAN's lattice, which were held at the offset of that bicrystal's grains, and r²SCAN relaxed the 23 Å between them again, in a slab with about 7 Å or more of each. At 1.35 guests per nm², a learned potential proposed the guest's sites, r²SCAN relaxed 9 of them, and the lowest sound one was taken. Each denser cell starts from that site in a smaller repeat, with no new search, so it needn't be the lowest form at its coverage, and whether it would form wasn't calculated. Every cell was relaxed as a bicrystal with guests at one of its two boundaries, whose grains could part and slide, and then between perfect crystals as the clean one was. The guests are an ordered array, and not a random one. The dilute guest had no moment over 0.1 μB, so no cell has spin.", "tests": "On 15 ordered grain boundaries in 11 conductors, 25 Å of each crystal in the slab changed the resistance by at most 0.5%. Relaxing a region about 10 Å thicker around each of those boundaries changed its resistance by at most 2%. As a second code, SIESTA with TBtrans repeated 200 of our smaller ordered boundaries in PBEsol, on the same structures and by the same formula. Of those, 95 had a guest, and 183 were drawn at random. It gave no result on 2 more. Our DFT code's whole resistance differed from SIESTA's by a median 1.3%, and by at most 20%. In seven null tests, in which the guest was the host's own atom in a shaken supercell, the resistance came within 1.5% of the clean boundary's, and our margin for a real change is twice that. Without the refined run, what the guests add in the main method moved by a median 0.2% of the clean boundary's resistance, and by at most 3%, in 51 cells of 19 cases. A null test at copper's coherent twin was then 3.6% off, so without that run the margin is 7% at a boundary that reflects under a tenth.", "lab_check": "We found no usable measurement of what a known amount of an impurity adds to a boundary's resistance. On elemental metals' clean boundaries this method missed its lab check, as in earlier studies, since real polycrystals resisted up to several times as much.", "the_dilute_site": {"about": "In r²SCAN, PBEsol and RPBE, on r²SCAN's structures, scaled to each method's lattice, at a fixed length and at 0 K. A negative energy favours the boundary over the guest's lowest site in the bulk. In 20 tests, twice the area moved such an energy by about 0.04 eV on average (3 to 6% of the mean size), and by 0.2 eV at most. The lab check above isn't of these energies.", "sort": "in place of Ir", "distance_from_the_boundary's_plane_A": 0.32, "segregation_energy_eV": {"r²SCAN": -1.39, "PBEsol": -1.49, "RPBE": -1.33}}, "by_coverage": [{"guests_per_nm2": 1.35, "guests'_spacing_along_their_rows_and_between_those_A": [8.6, 8.6], "doubts": ["Some of these results are doubtful; see the notes after them."], "results": {"r²SCAN": {"specific_resistance_fOhm_m2": 0.679, "conductance_per_fOhm_m2": 0.8533, "perfect_crystal's_ballistic_conductance_per_fOhm_m2": 2.03, "percent_of_channels_reflected": 57.9, "percent_that_must_reflect_for_want_of_a_channel_at_the_same_wavevector_of_this_cell": 3.0, "program's_estimate_of_the_k_sum's_error_in_the_conductance_percent": 0.7}, "PBEsol": {"specific_resistance_fOhm_m2": 0.667, "conductance_per_fOhm_m2": 0.864, "perfect_crystal's_ballistic_conductance_per_fOhm_m2": 2.04, "percent_of_channels_reflected": 57.7, "percent_that_must_reflect_for_want_of_a_channel_at_the_same_wavevector_of_this_cell": 3.0, "program's_estimate_of_the_k_sum's_error_in_the_conductance_percent": 0.7}, "LAK": {"specific_resistance_fOhm_m2": 0.707, "conductance_per_fOhm_m2": 0.8269, "perfect_crystal's_ballistic_conductance_per_fOhm_m2": 1.99, "percent_of_channels_reflected": 58.5, "percent_that_must_reflect_for_want_of_a_channel_at_the_same_wavevector_of_this_cell": 3.0, "program's_estimate_of_the_k_sum's_error_in_the_conductance_percent": 0.7}, "PBEsol+SOC": {"specific_resistance_fOhm_m2": 0.681, "conductance_per_fOhm_m2": 0.8325, "perfect_crystal's_ballistic_conductance_per_fOhm_m2": 1.92, "percent_of_channels_reflected": 56.7, "percent_that_must_reflect_for_want_of_a_channel_at_the_same_wavevector_of_this_cell": 4.0, "program's_estimate_of_the_k_sum's_error_in_the_conductance_percent": 0.5}}, "clean_boundary's_specific_resistance_fOhm_m2": {"r²SCAN": 0.604, "PBEsol": 0.601, "LAK": 0.623, "PBEsol+SOC": 0.612}, "added_resistance_fOhm_m2": {"r²SCAN": 0.075, "PBEsol": 0.067, "LAK": 0.084, "PBEsol+SOC": 0.069}, "added_as_percent_of_the_clean": {"r²SCAN": 12, "PBEsol": 11, "LAK": 13, "PBEsol+SOC": 11}, "agreement": "All 4 methods with a value have it raise the resistance, by 11% to 13%.", "in_r²SCAN": {"guest's_neighbours_within_1.25_times_its_shortest_bonds_A": {"Ir": [1.98, 1.99, 2.13]}, "widening_over_the_clean_boundary_A": -0.03, "grains'_slide_from_the_start_A": 0.06, "largest_change_in_a_distance_under_3.5_A_from_the_start_A": 0.04, "guest's_Bader_charge_e": -0.87}, "notes_on_the_results": {"doubts": ["In r²SCAN and PBEsol and LAK and PBEsol+SOC this cell or the clean one lacks the second, refined self-consistent run, so their difference is less sure."]}}, {"guests_per_nm2": 2.71, "guests'_spacing_along_their_rows_and_between_those_A": [6.1, 6.1], "doubts": ["Some of these results are doubtful; see the notes after them."], "results": {"r²SCAN": {"specific_resistance_fOhm_m2": 0.803, "conductance_per_fOhm_m2": 0.7711, "perfect_crystal's_ballistic_conductance_per_fOhm_m2": 2.03, "percent_of_channels_reflected": 61.9, "percent_that_must_reflect_for_want_of_a_channel_at_the_same_wavevector_of_this_cell": 6.0, "program's_estimate_of_the_k_sum's_error_in_the_conductance_percent": 0.6}, "PBEsol": {"specific_resistance_fOhm_m2": 0.782, "conductance_per_fOhm_m2": 0.7857, "perfect_crystal's_ballistic_conductance_per_fOhm_m2": 2.04, "percent_of_channels_reflected": 61.5, "percent_that_must_reflect_for_want_of_a_channel_at_the_same_wavevector_of_this_cell": 6.0, "program's_estimate_of_the_k_sum's_error_in_the_conductance_percent": 0.5}, "LAK": {"specific_resistance_fOhm_m2": 0.847, "conductance_per_fOhm_m2": 0.7415, "perfect_crystal's_ballistic_conductance_per_fOhm_m2": 1.99, "percent_of_channels_reflected": 62.8, "percent_that_must_reflect_for_want_of_a_channel_at_the_same_wavevector_of_this_cell": 7.0, "program's_estimate_of_the_k_sum's_error_in_the_conductance_percent": 0.5}, "PBEsol+SOC": {"specific_resistance_fOhm_m2": 0.794, "conductance_per_fOhm_m2": 0.7609, "perfect_crystal's_ballistic_conductance_per_fOhm_m2": 1.92, "percent_of_channels_reflected": 60.4, "percent_that_must_reflect_for_want_of_a_channel_at_the_same_wavevector_of_this_cell": 6.0, "program's_estimate_of_the_k_sum's_error_in_the_conductance_percent": 0.6}}, "clean_boundary's_specific_resistance_fOhm_m2": {"r²SCAN": 0.604, "PBEsol": 0.601, "LAK": 0.623, "PBEsol+SOC": 0.612}, "added_resistance_fOhm_m2": {"r²SCAN": 0.199, "PBEsol": 0.181, "LAK": 0.223, "PBEsol+SOC": 0.182}, "added_as_percent_of_the_clean": {"r²SCAN": 33, "PBEsol": 30, "LAK": 36, "PBEsol+SOC": 30}, "agreement": "All 4 methods with a value have it raise the resistance, by 30% to 36%.", "in_r²SCAN": {"guest's_neighbours_within_1.25_times_its_shortest_bonds_A": {"Ir": [1.98, 2.0, 2.15]}, "widening_over_the_clean_boundary_A": -0.06, "grains'_slide_from_the_start_A": 0.14, "largest_change_in_a_distance_under_3.5_A_from_the_start_A": 0.1, "guest's_Bader_charge_e": -0.87}, "notes_on_the_results": {"doubts": ["In r²SCAN and PBEsol and LAK and PBEsol+SOC this cell or the clean one lacks the second, refined self-consistent run, so their difference is less sure."]}}], "the_boundary": {"about": "In r²SCAN, for the clean boundary in the periodic bicrystal. A bond joins atoms within 3.28 Å. An atom is disturbed if its neighbours lie, as a root mean square, over a tenth of the shortest bond from their places in either grain.", "lattice_constants_A": [3.845, 3.845, 3.845], "energy_J_m2": 1.34, "excess_volume_A3_per_A2": 0.26, "repeat's_area_A2": 37.0, "the_boundary's_plane_is": "no mirror or glide plane", "disturbed_atoms_per_nm2": 27.1, "net_bonds_missing_per_nm2": 21.6, "shortest_distances_A": {"bicrystal": {"Ir–Ir": 2.5}, "bulk": {"Ir–Ir": 2.72}}}, "structure_at_2.71_guests_per_nm2": {"guest's_place_among_the_atoms_between_counted_from_0": 30, "repeat_in_the_plane_A": [[6.0794, 0.0, 0.0], [0.0, 6.0794, 0.0]], "lower_crystal": {"fills_the_heights_below_A": 2.054, "vectors_A": [[-1.2159, 2.4318, 0.0], [-2.4318, -1.2159, 0.0], [1.8238, -0.6079, 1.9225]], "atoms_A": [["Ir", 5.476, 4.257, 6.861]]}, "atoms_between_A": [["Ir", 1.829, 5.474, 3.015], ["Ir", 5.476, 4.256, 3.013], ["Ir", 3.045, 3.041, 3.015], ["Ir", 0.612, 1.824, 3.015], ["Ir", 4.261, 0.607, 3.016], ["Ir", 3.65, 4.866, 4.934], ["Ir", 1.221, 3.649, 4.928], ["Ir", 4.871, 2.431, 4.932], ["Ir", 2.435, 1.218, 4.932], ["Ir", 0.005, 0.0, 4.938], ["Ir", 4.259, 0.607, 6.853], ["Ir", 0.617, 1.83, 6.859], ["Ir", 1.826, 5.465, 6.861], ["Ir", 5.469, 4.256, 6.86], ["Ir", 3.051, 3.039, 6.86], ["Ir", 0.007, -0.001, 8.779], ["Ir", 4.877, 2.424, 8.775], ["Ir", 2.435, 1.206, 8.777], ["Ir", 1.212, 3.645, 8.785], ["Ir", 3.654, 4.871, 8.789], ["Ir", 3.035, 3.017, 10.693], ["Ir", 5.487, 4.269, 10.713], ["Ir", 1.826, 5.482, 10.713], ["Ir", 0.615, 1.819, 10.717], ["Ir", 4.247, 0.621, 10.722], ["Ir", 4.859, 2.458, 12.548], ["Ir", 3.634, 4.86, 12.547], ["Ir", 1.249, 3.662, 12.548], ["Ir", 5.991, 6.021, 12.669], ["Ir", 2.542, 1.288, 12.712], ["O", 1.153, 0.751, 14.01], ["Ir", 3.169, 3.139, 14.649], ["Ir", 4.391, 5.576, 14.847], ["Ir", 0.718, 4.309, 14.89], ["Ir", 5.633, 1.873, 14.9], ["Ir", 3.746, 1.292, 16.656], ["Ir", 4.958, 3.723, 16.665], ["Ir", 2.545, 4.939, 16.672], ["Ir", 1.37, 2.497, 16.679], ["Ir", 0.142, 0.066, 16.727], ["Ir", 5.595, 1.909, 18.599], ["Ir", 1.957, 0.683, 18.591], ["Ir", 4.365, 5.539, 18.601], ["Ir", 3.166, 3.105, 18.606], ["Ir", 0.726, 4.329, 18.616], ["Ir", 1.325, 2.495, 20.518], ["Ir", 3.77, 1.302, 20.517], ["Ir", 2.563, 4.938, 20.52], ["Ir", 0.127, 0.062, 20.523], ["Ir", 4.986, 3.727, 20.538], ["Ir", 0.731, 4.325, 22.453], ["Ir", 5.592, 1.896, 22.452], ["Ir", 4.378, 5.546, 22.452], ["Ir", 3.161, 3.113, 22.449], ["Ir", 1.946, 0.679, 22.449], ["Ir", 2.553, 4.935, 24.365], ["Ir", 1.339, 2.503, 24.367], ["Ir", 0.123, 0.073, 24.368], ["Ir", 4.985, 3.718, 24.378], ["Ir", 3.768, 1.286, 24.366]], "upper_crystal": {"fills_the_heights_above_A": 25.329, "vectors_A": [[-2.4318, 1.2159, 0.0], [-1.2159, -2.4318, 0.0], [1.8238, 0.6079, 1.9225]], "atoms_A": [["Ir", 4.986, 3.719, 20.522]]}}, "run_times": ["r²SCAN relaxation between two leads, in our DFT code (100 atoms): 26 s on one H200.", "r²SCAN relaxation of a bicrystal and its third vector, in our DFT code, 2 runs (140 atoms): 198 to 241 s each on 32 vCPUs (AMD EPYC, Intel Xeon).", "r²SCAN relaxation between two leads, in our DFT code, 2 runs (100 to 200 atoms): 596 to 1,932 s each on 32 vCPUs (AMD EPYC, Intel Xeon).", "r²SCAN transmission in our DFT code, 3 runs (140 to 280 atoms): 175 to 574 s each on one H100.", "PBEsol transmission in our DFT code, 3 runs (140 to 280 atoms): 160 to 407 s each on one H100.", "LAK transmission in our DFT code, 3 runs (140 to 280 atoms): 201 to 617 s each on one H100.", "transmission in our DFT code, with no result as it ran out of memory: 390 s on one H100.", "PBEsol+SOC transmission in our DFT code, in which at least one calculation stopped for want of memory: 2 s on 32 vCPUs (AMD EPYC).", "PBEsol+SOC transmission in our DFT code, 3 runs (140 to 280 atoms): 749 to 10,500 s each on one H100.", "r²SCAN relaxation of a bicrystal and its third vector, in our DFT code, 2 runs (70 atoms): 140 to 278 s each on 16 vCPUs (Intel Xeon 6975P-C)."]}